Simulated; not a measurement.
{"formula": "Sr2YAg5S6", "space_group": "C2/m", "property": "point defect", "of": {"defect": "Nd on Y's site"}, "method": {"name": "HSE06 supercell at one k-point, with the atoms held where r²SCAN left them after a search in PBEsol, and corrected for its size, with the 4f electrons of Nd held in the core, as many as Nd³⁺ has", "program": "VASP 6.6.1, with our DFT code for the band gap and the permittivities, and pydefect 0.10.1 for the correction", "known_error": "This sort of defect wasn't checked systematically, but donors' levels deeper than 0.1 eV were 0.3 eV from measured ones on average, and anion vacancies' 0.5 eV; any level at which the 4f shell of Nd gains or loses an electron is missing, and so is any charge that needs one."}, "notes": ["Charges from +2 to −2 were calculated, in a supercell of 70 atoms whose images lie 11.2 Å apart. There, at one mean-value k-point, away from Γ, VASP relaxed 15 defect structures with PBEsol, and then, with r²SCAN, the best at each charge that the defect held. A relaxation stops, often at its first step in the second functional, once it is predicted to gain under 4 meV more in the first or 8 meV in the second, and that gain is counted. One that runs out of steps may have up to 50 meV left. The size correction (after Kumagai and Oba) uses a static permittivity of 13.9 to 15.1 by axis.", "VASP then ran HSE06 on one of the defect's structures and on the perfect cell, with the atoms held. Those are the states that were stable in r²SCAN or might become so, and the hybrid hasn't tested any other charge. The valence-band top is the perfect cell's highest level, moved by r²SCAN's step from its k-point to the true top, and the gap of 2.3 eV is HSE06's by our DFT code.", "The 4f electrons of Nd are held in the core, so any band edge, level or trapping that they would bring is left out.", "An electron that might trap itself beside it wasn't sought. Only the nearest neighbours are listed, so longer bonds may be left out.", "The remaining notes are on the crystal's structure and ground state.", "r²SCAN puts Cu's and Ag's filled d levels too high, so such a compound's gap is typically 0.6 to 1.1 eV too narrow, and can close."], "values": {"host_band_gap_eV": 2.29, "stable_charges": [0], "transition_levels": []}, "structure": {"cell": {"a": 13.724, "b": 4.048, "c": 11.226, "beta": 96.6}, "sites": [["Ag", "2a", 0, 0, 0], ["Ag", "4i", 0.0122, 0, 0.2509], ["Ag", "4i", 0.3479, 0, 0.0415], ["Sr", "4i", 0.2568, 0, 0.6953], ["Y", "2d", 0, 0.5, 0.5], ["S", "4i", 0.1289, 0, 0.4504], ["S", "4i", 0.1579, 0, 0.1135], ["S", "4i", 0.3998, 0, 0.271]], "relaxed_in": "r²SCAN", "starting_structure": "a calculated one, made by putting other elements into a structure from the Materials Project or the Crystallography Open Database and relaxing it with the learned potential PET-OMat"}, "ground_state": {"method": "r²SCAN", "program": "our DFT code", "energy_above_hull_meV_per_atom": 0, "magnetic_order": "none"}, "notes_on_the_results": {"notes": ["The defect is neutral at every Fermi level, with no level found in the gap. No positive state was found to be stable in the gap. No negative state was found to be stable in the gap.", "Counting from the valence-band top, the study from r²SCAN's energies, in the same gap, has no level in the gap.", "At a charge of 0, it has 6 S at 2.85 Å and 4 Ag at 3.46 Å, where Y had 6 S at 2.78 Å and 4 Ag at 3.47 Å."]}, "run_times": {"this_property": ["Our DFT code, r²SCAN single point (14 atoms, 36 k-points): 16 s on 4 vCPUs (Intel Xeon Platinum 8488C).", "Our DFT code, HSE06 single point with band energies (14 atoms, 36 k-points, bands at 2 k-points): 69 s on 16 vCPUs (AMD EPYC).", "Our DFT code, r²SCAN single point with band energies (14 atoms, 96 k-points, bands at 4 k-points): 42 s on 4 vCPUs (Intel Xeon).", "Our DFT code, r²SCAN DFPT Γ-point phonons, permittivity and Born charges with their ground state (14 atoms, 60 k-points, further k-points of its own for the field's response): 82 s on 16 vCPUs (AMD EPYC).", "pydefect, finite-size charge corrections, 13 runs: 2 to 3 s each on 4 vCPUs (AMD EPYC), summing to 29 s.", "Its runs, timed or not, include those on the perfect crystal, and the semilocal search for the defect's structures."]}}